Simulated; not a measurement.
{"formula": "KTlNbCl6", "space_group": "P-31c", "property": "band gap", "method": {"name": "HSE06, without phonons or spin–orbit coupling", "program": "dft", "known_error": "In our one test on a magnet of a 4d or 5d metal HSE06's gap was about 2 eV wider than the measured one, and in 44 magnetic insulators of 3d metals it missed by 0.7 eV on average."}, "notes": ["The least direct gap is taken within one spin.", "Spin–orbit coupling, which is left out, may narrow this gap.", "In our tests on 202 insulators with thallium, it took 0.15 eV off the gap in the median, and up to 1.0.", "HSE06's band edges were sought on its k-mesh, at points where the ground state's bands lie at or near their edges, and where its own levels pointed to a narrower gap. So a place that symmetry doesn't fix is usually taken from those bands, and is only rough.", "An atomic sphere holds only a third to three quarters of a 4d or 5d ion's spin.", "Coordinates of k are in the reciprocal axes of the conventional cell.", "The remaining notes are on the crystal's structure and ground state.", "r²SCAN+rVV10 can choose the wrong magnetic order, or give one to a crystal that really has none."], "caution": "The crystal's structure or ground state is in some doubt; see the notes after the results.", "structure": {"cell": {"a": 7.503, "c": 11.17}, "sites": [["K", "2b", 0, 0, 0], ["Tl", "2c", "1/3", "2/3", 0.25], ["Nb", "2d", "2/3", "1/3", 0.25], ["Cl", "12i", 0.0719, 0.4006, 0.6246]], "relaxed_in": "r²SCAN+rVV10", "starting_structure": "a calculated one from the Alexandria database"}, "values": {"band_gap_eV": 1.47, "gap_type": "indirect", "valence_top_at": "L", "conduction_bottom_at": "Γ", "least_direct_gap_eV": 1.57, "least_direct_gap_at": "near k = (0.45, 0, 0.5)", "band_gap_with_spin_orbit_eV": null, "sizes_of_the_largest_moments_within_atomic_spheres_μB": {"Nb": 0.64}}, "ground_state": {"method": "r²SCAN+rVV10", "program": "dft", "energy_above_hull_meV_per_atom": 65, "band_gap_eV": 0.36, "band_gap_with_spin_orbit_eV": 0.36, "magnetic_order": "ferromagnetic", "kind_of_order_is_decided_in_this_method": false}, "notes_on_the_results": {"notes": ["Both edges belong to the majority spin.", "HSE06 with spin–orbit coupling isn't set up here for magnets. The change that the coupling makes in r²SCAN+rVV10 would leave a gap of 1.46 eV, but what it does to this partly filled shell there needn't hold in HSE06.", "The remaining notes are on the crystal's structure and ground state.", "The magnetic order is undecided, since the lowest states are too close to rank with confidence.", "The gap depends on the order: in r²SCAN+rVV10 and on the same k-points, another state, with opposed spins and no net moment, has a gap that is 0.09 eV wider.", "A distortion to a lower symmetry strains the crystal by up to 0.3% and shifts atoms by up to 0.06 Å, which is averaged out in the structure that is given."]}, "run_times": {"this_property": ["HSE06 single point with band energies (18 atoms, 18 k-points, bands at 5 k-points, spin-polarised): 1.7 min on 16 vCPUs (Intel Xeon)."]}}